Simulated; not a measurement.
{"formula": "AmAtF", "space_group": "P4/nmm", "property": "band gap", "method": {"name": "HSE06, without phonons or spin–orbit coupling", "program": "our DFT code", "known_error": "We have no test on such magnets, and in our tests on four magnetic dioxides of actinides HSE06 missed the measured gap by 0.3 eV on average."}, "notes": ["Whether the gap is direct is judged in the zone of the magnetic cell, which is twice as large as the crystal's primitive cell and folds its bands.", "With americium this gap may depend on the code: in our one test, of its diiodide, VASP's was 0.4 eV narrower than our DFT code's.", "Spin–orbit coupling, which is left out, splits the 5f bands of americium, and may change this gap markedly.", "HSE06 with spin–orbit coupling isn't set up here for magnets.", "The remaining notes are on the crystal's structure and ground state.", "Nearly all the compounds of Am and At from which the hull is built are copies of like elements' compounds, so a missing competing phase is likelier than usual.", "Spin–orbit coupling, left out unless a result names it, is strong in At. In our r²SCAN tests it raised four astatides' formation energies by 0.2 eV per At atom, lowered KAtF₄'s by as much, and narrowed the astatides' gaps by up to 0.9 eV.", "A partly filled 5f shell has several states in r²SCAN, and a calculation can end in one that is up to 0.1 eV per atom above the lowest, with another gap and another ranking of the magnetic orders. In our tests against measurement, r²SCAN bound trivalent americium too weakly, by about 0.8 eV for each Am atom, and tetravalent by 0.4. So it can make americium divalent where it really isn't.", "The ground state's moments on americium are the spins alone, without the orbital moments that spin–orbit coupling brings. In trivalent americium, the usual kind, the orbital moment cancels the spin, so americium may really have no moment.", "r²SCAN puts the filled 5f levels of americium too high and the empty ones too low, so the real gap may be much wider than r²SCAN's.", "The ground state's two gaps alone don't show whether spin–orbit coupling has inverted the bands.", "r²SCAN+rVV10 can choose the wrong magnetic order, or give one to a crystal that really has none."], "structure": {"origin_choice": 2, "cell": {"a": 4.239, "c": 9.155}, "sites": [["Am", "2c", 0.25, 0.25, 0.1511], ["At", "2c", 0.25, 0.25, 0.6676], ["F", "2a", 0.75, 0.25, 0]], "relaxed_in": "r²SCAN+rVV10", "starting_structure": "a guess, made by putting other elements into another crystal's structure, with its cell estimated from like compounds, by learned potentials and a fit to DFT's volumes"}, "values": {"band_gap_eV": 1.97, "gap_type": "indirect", "least_direct_gap_eV": 2.02, "band_gap_with_spin_orbit_eV": null}, "ground_state": {"method": "r²SCAN+rVV10", "program": "our DFT code", "energy_above_hull_meV_per_atom": 0, "band_gap_eV": 0.86, "band_gap_with_spin_orbit_eV": 0.24, "magnetic_order": "antiferromagnetic"}, "run_times": {"this_property": ["Our DFT code, HSE06 single point with band energies (12 atoms, 24 k-points, bands at 6 k-points, spin-polarised): 6.3 min on 16 vCPUs (Intel Xeon).", "Our DFT code, PBEsol+U single point (12 atoms, 8 k-points, spin-polarised): 19 s on 4 vCPUs (Intel Xeon).", "Our DFT code, HSE06 single point (12 atoms, 24 k-points, spin-polarised): 1.8 min on 16 vCPUs (Intel Xeon).", "Together these used 2.2 vCPU-hours."]}}